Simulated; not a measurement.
{"formula": "CsYSiO4", "space_group": "P2_1/m", "property": "Bader charges", "method": {"name": "r²SCAN, with Bader's analysis of the density", "program": "our DFT code", "known_error": "In our tests on over 100 crystals, our DFT code's and VASP's mean charges of an element differed by 0.01 e in the median, and by about 0.3 e at most, in perchlorates, where our DFT code's match a calculation with all the electrons."}, "notes": ["A Bader charge is not an oxidation state: in a salt it's usually smaller, and in an alloy it also counts how the atoms share the space.", "Our own script averages the atoms' charges, and gives any maximum of the density on a bond between two like atoms of a non-metal or metalloid to those atoms.", "The remaining notes are on the crystal's structure and ground state.", "The gap in r²SCAN is typically 20 to 30% too narrow, by our tests."], "structure": {"cell": {"a": 5.566, "b": 5.696, "c": 8.023, "beta": 108.67}, "sites": [["Cs", "2e", 0.2002, 0.25, 0.4323], ["Y", "2e", 0.2809, 0.25, 0.961], ["Si", "2e", 0.736, 0.25, 0.8511], ["O", "2e", 0.9106, 0.25, 0.7239], ["O", "2e", 0.9347, 0.25, 0.0512], ["O", "4f", 0.4584, 0.5266, 0.1677]], "relaxed_in": "r²SCAN", "starting_structure": "a calculated one from the Alexandria database"}, "values": {"mean_charges_e": {"Cs": 0.88, "Y": 2.26, "Si": 3.28, "O": -1.61}, "mean_basin_volumes_Å3": {"Cs": 35.7, "Y": 12.9, "Si": 2.8, "O": 17.0}}, "ground_state": {"method": "r²SCAN", "program": "our DFT code", "energy_above_hull_meV_per_atom": 27, "magnetic_order": "none"}, "run_times": {"this_property": ["Our DFT code, r²SCAN single point with Bader charges (14 atoms, 180 k-points): 15 s on 16 vCPUs (Intel Xeon)."]}}